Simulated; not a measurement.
{"material": "amorphous SiO₂/largely crystalline HfO₂ with an oxide layer of 75% Rb and 25% Ge", "family": "dipole layers between amorphous silica and largely crystalline hafnia", "design": {"dopant": "Rb", "codopant": "Ge", "share": 25}, "added_cations_1e14_per_cm2": {"Ge": 1.81, "Rb": 5.44}, "method": "Learned potentials made this structure. NEP89 quenched the two films, and PET-MAD relaxed them, and then, with every mass set to 25 u, melted the middle of the stack at 5000 K, held it at 3200 K for 4.5 ps, cooled it to 1400 K in 9 ps and then to 100 K, and relaxed it. r²SCAN at 500 eV (PAW, Γ point, dipole correction) then relaxed it for up to 12 steps, towards 0.12 eV/Å. Atoms tagged 0 stayed where the potentials put them, and those tagged 2 moved as one body. The undoped stacks' and crystalline oxides' values were calculated beforehand in the DFT code, with the same PAW files. A threshold shift is the vacuum step of a blank, which is the same stack with a layer of HfO₂, less this stack's.", "check_against_measurements": "This method missed its check: for six elements, differences between mean shifts were 0.32 V off, where 0.25 was allowed and predicting no change gives 0.44. That supports a large change's direction, and not its size. The other quantities are unchecked. No measured shift was compared for Ge. No measured shift was compared for Rb.", "limits": "There is no silicon channel, gate metal or fixed charge, and the layer was put at the interface by hand. The potentials have no explicit long-range electrostatics. PET-MAD's energies favour large dipoles more than r²SCAN's do, so it probably exaggerates differences between layers. The slab's free faces can set its gap. The melt's height is fixed by an assumed volume for each oxide, which the added thickness mostly repeats.", "note": "This is one small glass. Its step scatters from glass to glass by 0.6 to 1.2 V, depending on the layer, so only the mean of many is a prediction. A state's shares are as the DFT code divides it among the atoms, and another division would give other shares.", "zero_of_the_shifts": "The blank only adds HfO₂ to HfO₂, which should shift nothing, yet its vacuum step lies 0.26 ± 0.05 V from that of the stack with no layer, for an unknown cause. So the zero of these shifts is unsure by about that much, and those from the blank were mostly more negative than the measured ones.", "threshold_shift_of_all_cells_V": {"mean": -1.638, "standard_error": 0.102, "cells": 123, "mean_from_the_stack_with_no_layer": -1.373}, "r2SCAN": {"vacuum_step_hafnia_less_silica_eV": -0.135, "slab_gap_eV": 3.006, "highest_filled_state_shares": {"O": 0.94, "Si": 0.05, "Hf": 0.0, "Rb": 0.01, "Ge": 0.0}, "lowest_empty_state_shares": {"O": 0.5, "Si": 0.0, "Hf": 0.31, "Rb": 0.01, "Ge": 0.18}, "threshold_shift_V": -0.831, "largest_force_left_eV_per_angstrom": 0.092, "dopants": {"Ge": {"effective_coordination_number": 4.43, "oxygen_bond_angstrom": 1.814, "share_of_its_oxygens_on_Si": 0.22, "share_of_its_oxygens_on_Hf": 0.78}, "Rb": {"effective_coordination_number": 4.62, "oxygen_bond_angstrom": 2.865, "share_of_its_oxygens_on_Si": 0.67, "share_of_its_oxygens_on_Hf": 0.5}}, "Si_O_Si_bridges": 43, "oxygens_on_one_Si": 10, "O_O_bonds": 0}, "HSE06_on_that_structure": {"vacuum_step_hafnia_less_silica_eV": -0.229, "slab_gap_eV": 4.115}, "structure_from_the_learned_potentials": {"cell_angstrom": [10.5, 10.5, 29.0], "elements": "O Si Si Si O O O Si O O O O O O O Si O O Si Si O O Si O O Si O O Si O Si O Si O Si O O O Si O O O O O Si Si O O O Si O O O O Si O O Si O O O O O Si O Si O Si Si Si O O O O Hf O O O Hf Hf O Hf O Hf Hf O O Hf O O O O Hf O O O O Hf Hf O O O Hf O O Hf O O O O Hf O Hf Hf O O Hf Hf Hf O O O O O O O O O Hf O O Hf Hf Hf Hf O O O O Hf O O O O O Rb Ge Rb O O Ge Rb O Rb O Rb Rb O O", "tags": "000101011001010100111011011100010111100000010000100101010111101011000101121212111112222212121112122222221121222112121211212212111121221211222111111111111111111", "positions_angstrom": [[7.743, 0.365, 5.425], [9.655, 6.299, 8.044], [7.18, 1.645, 6.3], [8.648, 7.143, 10.928], [1.966, 5.513, 5.627], [2.919, 4.0, 9.568], [10.245, 7.582, 7.259], [2.115, 9.15, 10.227], [1.403, 0.045, 10.735], [6.762, 8.245, 5.231], [7.498, 1.3, 7.878], [9.537, 1.241, 10.485], [8.402, 5.485, 7.393], [5.907, 9.21, 12.147], [0.429, 5.288, 7.966], [8.999, 1.637, 12.045], [3.124, 0.401, 6.652], [3.268, 7.054, 7.39], [3.657, 4.739, 16.395], [2.182, 3.806, 11.013], [8.508, 8.648, 11.526], [9.973, 4.476, 5.674], [5.653, 6.025, 10.947], [4.796, 6.812, 12.06], [5.882, 6.712, 7.218], [0.918, 6.709, 11.796], [9.759, 6.414, 11.814], [7.098, 10.134, 9.973], [1.796, 0.036, 7.522], [5.55, 1.588, 6.101], [4.544, 6.226, 7.976], [1.224, 7.847, 10.592], [3.195, 3.532, 8.068], [9.17, 6.9, 9.417], [7.002, 4.022, 12.619], [10.092, 1.666, 13.155], [6.172, 3.358, 13.827], [1.057, 1.199, 8.416], [6.973, 10.341, 8.427], [4.412, 6.795, 5.091], [4.245, 4.676, 7.594], [9.366, 8.758, 5.24], [4.045, 2.17, 8.177], [2.933, 3.244, 12.26], [7.913, 9.271, 5.82], [8.308, 4.665, 5.996], [7.144, 5.593, 5.192], [2.264, 9.379, 8.567], [7.577, 5.321, 13.424], [2.872, 6.86, 5.812], [5.365, 10.351, 8.069], [4.854, 6.274, 9.558], [7.734, 9.245, 7.469], [3.473, 9.005, 11.178], [6.051, 6.814, 5.606], [0.961, 2.79, 10.546], [7.751, 3.126, 5.97], [7.305, 9.74, 11.53], [3.433, 5.725, 15.104], [3.993, 8.498, 13.865], [1.272, 7.187, 13.247], [1.903, 3.441, 7.056], [7.129, 6.644, 10.796], [0.908, 4.65, 6.533], [1.516, 5.284, 11.306], [4.503, 8.389, 12.309], [0.64, 10.018, 6.55], [0.274, 8.526, 6.059], [4.538, 0.976, 7.219], [0.629, 1.317, 10.032], [1.712, 7.989, 5.422], [7.798, 0.53, 12.337], [1.165, 5.908, 18.35], [2.207, 5.811, 22.087], [9.984, 2.383, 19.787], [10.18, 2.316, 21.881], [5.925, 0.459, 20.147], [2.208, 9.312, 22.09], [2.11, 3.981, 18.606], [6.476, 4.935, 15.16], [6.411, 5.781, 18.359], [2.104, 7.819, 18.36], [0.624, 9.288, 18.131], [3.674, 9.31, 23.488], [6.338, 0.567, 22.386], [7.453, 2.318, 22.088], [4.926, 5.816, 21.904], [6.338, 7.565, 22.386], [0.812, 4.051, 20.242], [4.969, 0.564, 23.86], [8.894, 4.257, 19.532], [7.784, 4.067, 23.904], [9.908, 9.427, 19.801], [3.59, 7.367, 19.699], [0.741, 0.603, 20.159], [7.451, 9.317, 22.091], [8.683, 0.696, 20.328], [3.674, 2.31, 23.488], [8.93, 2.316, 23.468], [10.223, 7.566, 23.835], [7.782, 0.568, 23.903], [10.179, 5.815, 21.881], [3.672, 5.81, 23.486], [4.925, 9.316, 21.904], [6.097, 7.486, 20.293], [1.844, 0.631, 18.036], [2.526, 7.56, 23.904], [8.575, 2.052, 18.264], [2.526, 4.061, 23.904], [4.969, 7.562, 23.861], [1.094, 0.561, 22.369], [3.715, 5.407, 17.898], [4.78, 9.096, 19.706], [1.094, 4.06, 22.366], [3.603, 4.124, 20.051], [2.525, 0.56, 23.909], [10.03, 6.048, 19.603], [8.93, 5.814, 23.468], [7.386, 3.918, 18.271], [0.724, 2.439, 18.209], [10.224, 4.062, 23.836], [1.885, 0.626, 16.186], [10.221, 0.565, 23.836], [4.969, 4.064, 23.862], [2.364, 3.797, 16.534], [4.926, 2.317, 21.905], [6.212, 2.118, 18.359], [3.253, 2.043, 18.671], [4.799, 2.423, 19.82], [8.992, 6.6, 17.922], [2.208, 2.309, 22.09], [7.403, 7.638, 18.618], [1.093, 7.562, 22.366], [8.929, 9.315, 23.468], [4.845, 5.747, 19.696], [7.452, 5.816, 22.089], [6.13, 3.999, 20.177], [0.829, 7.704, 20.186], [7.784, 7.565, 23.903], [6.338, 4.066, 22.387], [10.179, 9.315, 21.881], [7.867, 4.307, 16.377], [8.769, 7.706, 20.137], [8.131, 3.063, 11.928], [3.072, 7.956, 16.569], [3.984, 1.88, 14.481], [4.101, 7.374, 15.279], [9.542, 7.01, 14.957], [5.805, 8.816, 18.11], [5.993, 4.489, 11.368], [7.463, 0.77, 18.994], [1.077, 4.167, 14.029], [5.056, 3.957, 16.215], [1.415, 9.947, 13.713], [3.107, 9.713, 18.853], [9.64, 1.646, 15.792], [7.796, 3.562, 9.343], [8.198, 9.699, 18.404], [5.789, 6.863, 15.445]]}, "structure_after_r2SCAN": {"cell_angstrom": [10.5, 10.5, 29.0], "elements": "O Si Si Si O O O Si O O O O O O O Si O O Si Si O O Si O O Si O O Si O Si O Si O Si O O O Si O O O O O Si Si O O O Si O O O O Si O O Si O O O O O Si O Si O Si Si Si O O O O Hf O O O Hf Hf O Hf O Hf Hf O O Hf O O O O Hf O O O O Hf Hf O O O Hf O O Hf O O O O Hf O Hf Hf O O Hf Hf Hf O O O O O O O O O Hf O O Hf Hf Hf Hf O O O O Hf O O O O O Rb Ge Rb O O Ge Rb O Rb O Rb Rb O O", "tags": "000101011001010100111011011100010111100000010000100101010111101011000101121212111112222212121112122222221121222112121211212212111121221211222111111111111111111", "positions_angstrom": [[7.743, 0.365, 5.425], [9.655, 6.299, 8.044], [7.18, 1.645, 6.3], [8.623, 7.108, 10.923], [1.966, 5.513, 5.627], [2.894, 4.007, 9.555], [10.245, 7.582, 7.259], [2.052, 9.105, 10.189], [1.26, -0.045, 10.707], [6.762, 8.245, 5.231], [7.498, 1.3, 7.878], [9.481, 1.302, 10.416], [8.402, 5.485, 7.393], [5.872, 9.244, 12.069], [0.429, 5.288, 7.966], [8.909, 1.666, 11.963], [3.124, 0.401, 6.652], [3.268, 7.054, 7.39], [3.524, 5.054, 16.173], [2.217, 3.773, 11.025], [8.477, 8.608, 11.54], [9.973, 4.476, 5.674], [5.607, 6.068, 10.936], [4.774, 6.88, 12.056], [5.882, 6.712, 7.218], [0.909, 6.673, 11.761], [9.755, 6.356, 11.76], [7.137, 10.113, 9.953], [1.796, 0.036, 7.522], [5.55, 1.588, 6.101], [4.544, 6.226, 7.976], [1.226, 7.75, 10.494], [3.195, 3.532, 8.068], [9.156, 6.923, 9.399], [6.918, 4.061, 12.545], [9.976, 1.662, 13.098], [6.136, 3.464, 13.803], [1.057, 1.199, 8.416], [6.973, 10.341, 8.427], [4.412, 6.795, 5.091], [4.245, 4.676, 7.594], [9.366, 8.758, 5.24], [4.045, 2.17, 8.177], [3.037, 3.197, 12.22], [7.913, 9.271, 5.82], [8.308, 4.665, 5.996], [7.144, 5.593, 5.192], [2.264, 9.379, 8.567], [7.468, 5.442, 13.218], [2.872, 6.86, 5.812], [5.365, 10.351, 8.069], [4.796, 6.326, 9.554], [7.734, 9.245, 7.469], [3.449, 9.032, 11.054], [6.051, 6.814, 5.606], [1.013, 2.718, 10.599], [7.751, 3.126, 5.97], [7.297, 9.719, 11.508], [3.315, 6.026, 14.88], [3.879, 8.744, 13.709], [1.274, 7.285, 13.151], [1.903, 3.441, 7.056], [7.096, 6.637, 10.705], [0.908, 4.65, 6.533], [1.513, 5.219, 11.358], [4.45, 8.47, 12.213], [0.64, 10.018, 6.55], [0.274, 8.526, 6.059], [4.538, 0.976, 7.219], [0.593, 1.296, 10.024], [1.712, 7.989, 5.422], [7.747, 0.535, 12.294], [0.942, 6.372, 18.059], [1.955, 6.292, 21.81], [9.747, 2.86, 19.512], [9.928, 2.797, 21.604], [5.687, 0.915, 19.881], [1.956, 9.793, 21.813], [1.898, 4.442, 18.368], [6.336, 5.267, 14.938], [6.203, 6.246, 18.122], [1.857, 8.314, 18.118], [0.362, 9.78, 17.845], [3.422, 9.791, 23.211], [6.086, 1.048, 22.109], [7.201, 2.8, 21.811], [4.674, 6.298, 21.627], [6.086, 8.046, 22.109], [0.566, 4.54, 19.97], [4.717, 1.045, 23.583], [8.655, 4.725, 19.278], [7.532, 4.548, 23.628], [9.653, 9.908, 19.532], [3.358, 7.832, 19.404], [0.494, 1.073, 19.884], [7.199, 9.798, 21.814], [8.433, 1.169, 20.073], [3.422, 2.791, 23.211], [8.678, 2.797, 23.192], [9.971, 8.047, 23.558], [7.53, 1.05, 23.626], [9.927, 6.296, 21.604], [3.421, 6.292, 23.209], [4.673, 9.797, 21.628], [5.858, 7.978, 20.007], [1.595, 1.119, 17.765], [2.274, 8.041, 23.627], [8.36, 2.508, 17.985], [2.274, 4.542, 23.627], [4.717, 8.043, 23.584], [0.842, 1.042, 22.092], [3.554, 5.788, 17.645], [4.546, 9.569, 19.416], [0.842, 4.542, 22.089], [3.367, 4.591, 19.818], [2.273, 1.041, 23.632], [9.806, 6.513, 19.337], [8.678, 6.296, 23.191], [7.159, 4.368, 18.028], [0.5, 2.918, 17.956], [9.972, 4.543, 23.56], [1.644, 1.087, 15.914], [9.969, 1.046, 23.559], [4.717, 4.545, 23.585], [2.2, 4.17, 16.326], [4.674, 2.798, 21.628], [5.992, 2.561, 18.108], [3.019, 2.491, 18.444], [4.565, 2.891, 19.564], [8.782, 7.057, 17.67], [1.956, 2.79, 21.813], [7.165, 8.091, 18.329], [0.841, 8.043, 22.089], [8.678, 9.796, 23.191], [4.617, 6.216, 19.431], [7.201, 6.297, 21.812], [5.891, 4.464, 19.896], [0.588, 8.188, 19.9], [7.532, 8.046, 23.626], [6.086, 4.547, 22.11], [9.927, 9.796, 21.604], [7.729, 4.79, 16.174], [8.524, 8.182, 19.855], [8.028, 3.08, 11.838], [2.831, 8.308, 16.315], [4.062, 1.862, 14.454], [3.944, 7.662, 15.131], [10.097, 6.564, 15.296], [5.562, 9.275, 17.815], [5.881, 4.512, 11.308], [7.224, 1.245, 18.735], [0.976, 3.718, 13.956], [4.938, 4.29, 16.041], [1.254, 10.003, 13.676], [2.865, 10.174, 18.557], [9.079, 1.229, 15.617], [7.515, 3.617, 9.271], [7.958, 10.19, 18.113], [5.639, 7.181, 15.291]]}, "run_times": ["melt and quench of 2 cells with the learned potential PET-MAD, 64 runs (159 atoms): 2,054 to 6,371 s each on 4 vCPUs (AMD EPYC, Intel Xeon).", "r²SCAN relaxation, 125 runs (159 atoms): 105 to 773 s each on 16 vCPUs (AMD EPYC, Intel Xeon).", "HSE06 single point, 4 runs (159 atoms): 440 to 1,208 s each on 16 vCPUs (AMD EPYC, Intel Xeon)."]}